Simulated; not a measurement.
{"formula": "PtS2", "space_group": "P-3m1", "property": "point defect", "of": {"defect": "Se on S's site"}, "method": {"name": "r²SCAN+rVV10 supercell at one k-point, searched from several starting structures in PBEsol, corrected for its size, and set against HSE06's band edges", "program": "VASP 6.6.1, with our DFT code for the band edges and the permittivity, and pydefect 0.10.1 for the correction"}, "notes": ["Charges from +2 to −2 were calculated, in a supercell of 54 atoms whose images lie 10.7 Å apart. There, at one mean-value k-point, away from Γ, VASP relaxed 14 defect structures with PBEsol, and then, with r²SCAN+rVV10, the best at each charge that the defect held. A relaxation stops, often at its first step in the second functional, once it is predicted to gain under 4 meV more in the first or 8 meV in the second, and that gain is counted. One that runs out of steps may have up to 50 meV left. The size correction (after Kumagai and Oba) uses a static permittivity of 9.8 to 19.3 by axis.", "An electron that might trap itself beside it wasn't sought. Only the nearest neighbours are listed, so longer bonds may be left out."], "caution": "The crystal's structure or ground state is in some doubt; see the notes after the results.", "values": {"host_band_gap_eV": 1.22, "stable_charges": [0], "transition_levels": [], "formation_energy_with_fermi_level_at_valence_band_top_eV": {"0": 0.02}, "formation_energy_with_fermi_level_in_mid_gap_eV": 0.02, "growth_for_these_energies": {"favours_the_defect": "most", "chemical_potentials_from_elements_at_0_K_eV": {"Se": 0.0, "S": 0.0}, "in_equilibrium_with": ["solid PtSe₂ from the Materials Project"]}}, "structure": {"cell": {"a": 3.552, "c": 5.128}, "sites": [["Pt", "1a", 0, 0, 0], ["S", "2d", "1/3", "2/3", 0.2391]], "relaxed_in": "r²SCAN+rVV10", "starting_structure": "a calculated one from the Open Quantum Materials Database"}, "ground_state": {"method": "r²SCAN+rVV10", "program": "our DFT code", "energy_above_hull_meV_per_atom": 0, "magnetic_order": "none"}, "notes_on_the_results": {"notes": ["Aligned by the mean electrostatic potential, HSE06's valence-band top lies 0.21 eV below r²SCAN+rVV10's, and its conduction-band bottom 0.23 eV above r²SCAN+rVV10's, whose gap is 0.78 eV with the supercell's settings. These values leave out spin–orbit coupling, which widens the ground state's gap by 0.05 eV. Unless it is said below, a deep level stays put while those edges move, so its depth changes by that edge's shift.", "The defect is neutral at every Fermi level, with no level in the gap.", "At a charge of 0, it has 3 Pt at 2.50 Å, where S had 3 Pt at 2.39 Å.", "The remaining notes are on the crystal's structure and ground state.", "The crystal's relaxation began in space group C2/m with 3 atoms in the primitive cell, and ended within 0.03 Å of the higher symmetry of space group P-3m1.", "At its size, the gap in r²SCAN+rVV10 is typically 20 to 40% too narrow, by our tests, and can be under half the real one."], "on_the_method": {"known_error": "This sort of defect wasn't checked systematically, but donors' levels deeper than 0.1 eV were 0.4 eV from measured ones on average, and anion vacancies' 0.6 eV; formation energies were 0.5 eV off for Schottky and Frenkel pairs, nearly all in halides, and a like calculation of neutral oxygen vacancies was 0.8 eV off."}}, "run_times": {"this_property": ["Our DFT code, r²SCAN single point, 2 runs (3 atoms): 4 s (240 k-points) and 8 s (864 k-points) on 4 vCPUs.", "Our DFT code, r²SCAN single point with band energies, 3 runs (3 atoms, 450 k-points): from 4 s (bands at 47 k-points) to 7 s (bands at 232 k-points) on 4 vCPUs, summing to 15 s.", "Our DFT code, HSE06 single point with band energies (3 atoms, 288 k-points, bands at 3 k-points): 12 s on 16 vCPUs (AMD EPYC).", "Our DFT code, HSE06 single point (3 atoms, 288 k-points): 9 s on 16 vCPUs (Intel Xeon).", "Our DFT code, r²SCAN single point with band energies (3 atoms, 384 k-points, bands at 4 k-points): 4 s on 4 vCPUs (Intel Xeon).", "Our DFT code, r²SCAN DFPT Γ-point phonons, permittivity and Born charges with their ground state (3 atoms, 450 k-points, 1,323-point k-mesh for the density and further k-points of its own for the field's response): 48 s on 4 vCPUs (Intel Xeon).", "pydefect, finite-size charge corrections, 11 runs: 2 to 3 s each on 4 vCPUs (Intel Xeon), summing to 25 s.", "Its runs, timed or not, include those on the perfect crystal, and any on an element, but not those behind its hull of competing phases."]}}